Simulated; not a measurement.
{"formula": "B2S2O9", "space_group": "C2", "property": "second-order optical susceptibility", "method": {"name": "r²SCAN perturbation theory to third order, for the electrons at low frequency with the ions held, on the structure from r²SCAN+rVV10", "program": "The DFT code, with our own scripts for the figures over directions", "known_error": "In our tests on 17 crystals with gaps over 1.5 eV in r²SCAN, a main entry was typically 15% from the one measured with infrared light and at worst 3 times it, in NaNO₂, and small entries were far rougher."}, "notes": ["The response has local fields but no excitons, and keeps r²SCAN's own gap, which is about 7.8 eV on its k-mesh, though a mesh can miss the band edges.", "d is half of χ⁽²⁾, in Voigt's notation with x along a, y along b and z normal to both. Symmetry, and Kleinman's at low frequency, gives the entries that aren't listed, and all change sign in the inverted crystal.", "A powder's d is Kurtz and Perry's root mean square over orientations, which ignores phase matching. The largest d is a size, without its sign.", "Miller's ratio is the powder's d over the cube of the mean linear susceptibility.", "The remaining notes are on the crystal's structure and ground state.", "The gap in r²SCAN+rVV10 is typically 20 to 30% too narrow, by our tests."], "structure": {"cell": {"a": 7.769, "b": 4.151, "c": 8.459, "beta": 95.16}, "sites": [["B", "4c", 0.0019, 0, 0.8536], ["S", "4c", 0.1679, 0.4986, 0.7291], ["O", "2a", 0, 0.8552, 0], ["O", "4c", 0.0361, 0.7659, 0.7253], ["O", "4c", 0.1321, 0.2671, 0.8615], ["O", "4c", 0.166, 0.1614, 0.208], ["O", "4c", 0.1685, 0.3501, 0.5798]], "relaxed_in": "r²SCAN+rVV10", "starting_structure": "a calculated one from the Materials Project"}, "values": {"powder_d_pm_per_V": 0.87, "largest_d_with_pump_and_harmonic_polarised_alike_pm_per_V": 1.28, "light_polarised_for_that_d": "at θ = 78° from z and φ = 37° from x", "d_pm_per_V": {"d16": 0.97, "d23": -0.84, "d14": 0.49, "d22": 0.06}, "refractive_indices_for_light_polarised": {"at θ = 9° from z and φ = 0° from x": 1.587, "along b": 1.617, "at θ = 81° from z and φ = 180° from x": 1.624}, "miller_ratio_pm_per_V": 0.217}, "ground_state": {"method": "r²SCAN+rVV10", "program": "dft", "energy_above_hull_meV_per_atom": 0, "magnetic_order": "none"}, "run_times": {"this_property": ["r²SCAN DFPT Raman tensors and χ⁽²⁾ with their ground state (13 atoms, 32 k-points, 75-point k-mesh for the density and further k-points of its own for the field's response): 19 s on 16 vCPUs (AMD EPYC)."]}}